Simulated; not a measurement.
{"formula": "Hg2CoBr6", "space_group": "C2/c", "property": "relaxed structure and formation energy", "method": {"name": "r²SCAN+U+rVV10 (U = 2.3 eV on Co)", "program": "dft", "known_error": "On oxides and halides with a U in our tests, it missed measured formation enthalpies by 0.03 eV per atom and volumes by 2% on average. Its competing phases and elements may have used any of our builds. Put on one zero, their energies agreed within 0.13 meV per atom in nine of ten, but about one magnetic run in fifty ended in another state."}, "notes": ["A learned potential took the relaxation's first steps, and DFT finished it. No distortion of lower symmetry was looked for, except any that an order of spins or orbitals brings, so the crystal may be unstable against one.", "The values with spin–orbit coupling rest on a further run, with no atom moved and the spins started along c. All the others leave it out.", "The hull is built from a list of measured and predicted phases of these elements, in the same method. Most of those were relaxed by a learned potential and then loosely by DFT, which in a few left the potential's cell as it was.", "The energies of the metals with a U, and of O₂, F₂ and Cl₂, each have a shift that is fitted to measured formation enthalpies.", "A label such as Br1 counts that element's sites, in the structure's order.", "The formation energy is relative to solid Hg, Co's fitted energy and solid Br₂.", "Our list of phases has no other structure of this formula, so none was compared.", "In our tests on five chlorides and bromides, the gap in r²SCAN with a U was up to 1.5 eV too narrow.", "r²SCAN+U+rVV10 can choose the wrong magnetic order, or give one to a crystal that really has none."], "caution": "Some of these results are doubtful; see the notes after them.", "values": {"formation_energy_eV_per_atom": -0.537, "energy_above_hull_meV_per_atom": 51, "band_gap_eV": 2.34, "gap_is_direct": false, "least_direct_gap_eV": 2.45, "density_g_per_cm3": 5.64, "volume_Å3_per_atom": 30.71, "magnetic_order": "antiferromagnetic", "kind_of_order_is_decided_in_this_method": false, "net_moment_μB_per_formula_unit": 0.0, "formation_energy_with_spin_orbit_eV_per_atom": -0.533, "band_gap_with_spin_orbit_eV": 2.27, "dimensions_of_bonding": 3, "is_polar": false, "nearest_neighbours_Å": {"Co–Br": 2.41, "Hg–Br": 2.54}, "neighbours": {"Hg": "5 Br (4 at 2.54 to 2.84 and 1 at 3.38 Å) [1 more Br at 3.62 Å]", "Co": "4 Br (2 at 2.41 and 2 at 2.44 Å) [CoBr₄ tetrahedron, angles 101 to 129°]", "Br1": "1 Co at 2.44 Å and 1 Hg at 2.62 Å (Co–Br–Hg 97°)", "Br2": "1 Co at 2.41 Å and 2 Hg at 2.76 and 3.38 Å", "Br3": "2 Hg at 2.54 and 2.84 Å (100° apart)"}, "shortest_distances_of_other_pairs_Å": {"Hg–Co": 3.8}, "lowest_mixture_of_other_formulas": [{"formula": "HgBr2", "space_group": "Cmc2_1", "share_of_atoms": 0.667, "formation_energy_eV_per_atom": -0.542, "structure_is_from": "the Materials Project"}, {"formula": "CoBr2", "space_group": "P-3m1", "share_of_atoms": 0.333, "formation_energy_eV_per_atom": -0.679, "structure_is_from": "the Materials Project"}], "energy_above_that_mixture_meV_per_atom": 51}, "structure": {"cell": {"a": 14.581, "b": 13.683, "c": 6.434, "beta": 120.54}, "sites": [["Hg", "8f", 0.2094, 0.0944, 0.4289], ["Co", "4e", 0, 0.3295, 0.25], ["Br", "8f", 0.1228, 0.4178, 0.6178], ["Br", "8f", 0.1166, 0.2542, 0.1336], ["Br", "8f", 0.1227, 0.0846, 0.6858]], "relaxed_in": "r²SCAN+U+rVV10 (U = 2.3 eV on Co)", "before_relaxation": {"source": "a calculated one from the Alexandria database", "space_group": "C2/c", "cell": {"a": 15.099, "b": 14.688, "c": 7.109, "beta": 116.55}, "sites": [["Hg", "8f", 0.2299, 0.0837, 0.4381], ["Co", "4e", 0, 0.281, 0.25], ["Br", "8f", 0.0953, 0.3716, 0.5542], ["Br", "8f", 0.0992, 0.1933, 0.1335], ["Br", "8f", 0.2022, 0.0892, 0.7788]]}}, "notes_on_the_results": {"notes": ["The lowest orders that were compared lie within 1 meV per magnetic atom of each other, so in this method the crystal would order only below about 10 K, if at all, unless other pairs of spins couple more strongly.", "The crystal's relaxation moved far from the starting structure.", "Through its 5 Br, Hg shares edges with 1 Hg and 1 Co, and corners with 2 Hg (Hg–Br–Hg 100°) and 1 Co. Through its 4 Br, Co shares edges with 2 Hg, and corners with 2 Hg.", "The magnetic order is undecided, since the lowest states are too close to rank with confidence.", "Occupations of the d shells' natural orbitals, out of 1 for each spin, with U = 2.3 eV on Co: Co, majority 1.00 × 4, 0.99 and minority 0.99 × 2, 0.15, 0.10, 0.09.", "The electrons with a U may settle in several states, and this is the lowest that a search found in this cell.", "The band gap is indirect, from the zone-boundary point k = (0, 1, 0) to Γ. The least direct gap lies at Γ. Here k is in the reciprocal axes of the conventional cell."]}, "run_times": {"relaxation_and_ground_state": ["The learned potential PET-OMat, first guess at the structure, which DFT may not use (18 atoms): 8 s on 4 vCPUs (AMD EPYC).", "r²SCAN+U+rVV10 single point, 24 runs (spin-polarised): from 6 s (18 atoms, 18 k-points, light settings) to 1.8 min (36 atoms, 48 k-points, light settings) on 16 vCPUs, summing to 12 min.", "r²SCAN+U+rVV10 single point, 3 runs (18 atoms, light settings): from 16 s (18 k-points) to 40 s (12 k-points, spin-polarised) on 4 vCPUs (Intel Xeon), summing to 86 s.", "r²SCAN+U+rVV10 search for the lowest filling of the orbitals, 2 runs (18 atoms, spin-polarised, light settings): 94 s (9 k-points) and 3.1 min (4 k-points) on 4 vCPUs (Intel Xeon).", "r²SCAN+U+rVV10 relaxation, 2 runs (18 atoms, 18 k-points, spin-polarised): 15 s (2 steps) and 78 s (16 steps) on 16 vCPUs (Intel Xeon).", "r²SCAN+U+rVV10 single point with band energies, 3 runs (18 atoms, spin-polarised): from 21 s (12 k-points, bands at 10 k-points) to 2.5 min (81 k-points, bands at 61 k-points) on 16 vCPUs (Intel Xeon), summing to 3.9 min.", "r²SCAN+U+rVV10+SOC single point with band energies (18 atoms, 12 k-points, bands at 10 k-points): 2.1 min on 16 vCPUs (Intel Xeon).", "Together these used 5.5 vCPU-hours."]}}